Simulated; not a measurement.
{"material": "amorphous Sn₇₂Hf₂₈ oxide", "family": "amorphous oxide semiconductors", "design": {"base": "Sn", "second": "Hf", "second_percent": 28, "third": null, "third_percent": 0, "fourth": null, "fourth_percent": 0}, "nominal_atomic_percent": {"Hf": 9.33, "O": 66.67, "Sn": 24.0}, "method": "One cell of this glass, which learned potentials quenched from the melt and DFT then relaxed. One cell's values scatter about the glass's. Springs kept the hot anions from pairing. So fast a quench leaves more disorder than a real glass has, and the composition may really crystallise or unmix. VASP then calculated the cells in r²SCAN+rVV10 at one k-point, without spin. A cell counts as relaxed if no force is over 0.15 eV/Å. A learned potential proposes how the ions follow a strain or a field, and directions in which it slides are pinned. That can leave one cell's modulus a fifth too high. The moduli are Voigt's averages, an upper bound. Neighbours are counted within 1.32 times the cation's usual distance to its three nearest anions, and their means are over the cations. The mean bond length averages each kind of bond's median. The formation energy is from the elements' crystals and molecules, whose runs had their own cutoff and k-meshes, with no correction. The electrons' responses are plain r²SCAN's. The spectrum is of independent electrons on a finer mesh, with the empty bands raised by HSE06's shift. Tauc's line is fitted where α is 30,000 to 200,000 per cm, and no gap is given where it ends well below the cells' lowest transitions. The index is at 633 nm, from ε∞ in a finite field, with that spectrum's dispersion.", "check_against_measurements": {"summary": "Against measurements on dense films and bulk glasses of oxides and oxynitrides, this method's mean error, and its root-mean-square error in a change, were: density 1% low and 5% (45 cases); Young's modulus 18% low and 21% (29 cases); index 1% high and 3% (34 cases); dielectric constant κ 3% low and 37% (76 cases); Tauc gap 13% low and 23% (31 cases, and 1 with no value). Over amorphous materials of all sorts, they were 1% high and 2% for 50 bond lengths, and 1% high and 13% for 53 coordination numbers. No formation energy or thermal conductivity was compared.", "properties": {"density": {"bar": "met", "least_change_taken_as_resolved": "12%"}, "Young's modulus": {"bar": "missed, with an error in a change of 21% (23% among films), against a bar of 11% and 64% for predicting no change", "least_change_taken_as_resolved": "26%"}, "refractive index": {"bar": "missed, with an error in a change of 4.1% among films, against a bar of 3.5% and 19% for predicting no change", "least_change_taken_as_resolved": "7%"}, "dielectric constant κ": {"bar": "missed, with an error in a change of 37% (45% among films), against a bar of 15% and 90% for predicting no change", "least_change_taken_as_resolved": "57%"}, "mean bond length": {"bar": "missed, with an error in a change of 2.7% among films, against a bar of 2% and 22% for predicting no change", "least_change_taken_as_resolved": "4%"}, "mean coordination number": {"bar": "missed, with an error in a change of 13% (15% among films), against a bar of 10% and 69% for predicting no change", "least_change_taken_as_resolved": "17%"}}}, "atoms_in_the_cell": {"Hf": 10, "O": 68, "Sn": 24}, "density_g_per_cm3": 7.327, "youngs_modulus_gpa": 117.816, "mean_coordination": 6.029, "mean_bond_length_angstrom": 2.077, "formation_energy_ev_per_atom": -2.307, "bulk_modulus_gpa": 123.456, "shear_modulus_gpa": 43.93, "failures": [], "structure_from_the_learned_potential": {"cubic_cell_side_angstrom": 10.93, "positions_angstrom": {"Hf": [[8.584, 4.77, 3.973], [9.475, 6.452, 9.442], [3.211, 3.849, 0.944], [4.931, 5.677, 8.797], [6.08, 3.795, 6.247], [0.38, 9.292, 10.237], [4.97, 8.948, 0.042], [6.879, 0.996, 4.425], [0.623, 3.242, 3.232], [4.435, 8.984, 7.384]], "O": [[5.379, 8.504, 5.624], [10.327, 3.809, 4.879], [5.923, 4.527, 10.43], [8.341, 10.682, 1.135], [4.34, 2.459, 1.857], [8.061, 2.635, 0.389], [9.908, 4.231, 2.353], [0.159, 10.318, 0.979], [7.188, 3.134, 4.441], [9.453, 10.113, 9.317], [10.585, 2.195, 7.078], [5.948, 1.632, 9.933], [6.508, 10.029, 7.718], [6.349, 7.888, 1.714], [9.483, 10.892, 6.938], [6.596, 4.582, 8.074], [9.057, 8.914, 2.683], [1.89, 8.11, 0.215], [9.816, 8.083, 10.823], [2.419, 2.723, 6.605], [6.822, 9.351, 10.429], [8.08, 1.788, 8.53], [1.095, 8.024, 3.454], [3.66, 6.973, 3.831], [6.681, 1.693, 2.515], [10.627, 2.204, 10.281], [1.152, 1.731, 4.469], [9.559, 6.39, 4.111], [4.953, 6.922, 10.518], [7.94, 6.616, 0.04], [1.416, 10.836, 6.272], [8.951, 4.474, 9.69], [2.709, 8.291, 6.482], [0.42, 7.611, 8.959], [1.271, 3.306, 1.195], [2.355, 0.5, 1.85], [3.394, 4.63, 9.937], [8.243, 8.677, 5.758], [10.794, 10.113, 4.22], [6.558, 1.712, 6.302], [5.171, 10.825, 0.984], [3.183, 10.348, 4.295], [6.722, 6.887, 4.145], [1.628, 5.511, 5.879], [4.792, 2.723, 7.888], [4.58, 1.551, 4.344], [1.291, 4.138, 8.507], [7.57, 5.201, 5.845], [0.918, 0.184, 9.465], [4.978, 4.232, 4.546], [2.343, 4.226, 3.483], [4.734, 5.012, 1.874], [0.158, 8.238, 5.991], [10.463, 5.746, 7.489], [5.67, 7.304, 7.811], [8.889, 0.786, 4.226], [5.916, 10.29, 3.584], [4.436, 5.133, 6.729], [4.091, 9.386, 9.299], [2.849, 6.654, 8.509], [4.195, 0.115, 7.03], [2.826, 2.161, 10.391], [3.99, 8.796, 2.032], [2.386, 5.786, 1.161], [7.281, 4.785, 2.325], [8.326, 7.464, 8.078], [10.653, 1.675, 2.088], [0.019, 5.507, 10.668]], "Sn": [[6.914, 7.119, 6.143], [1.221, 6.994, 7.205], [9.994, 1.071, 8.702], [2.464, 7.502, 2.151], [6.268, 5.935, 0.912], [8.402, 9.408, 7.737], [5.844, 0.953, 8.019], [2.906, 3.007, 8.584], [1.685, 9.235, 4.988], [1.207, 1.24, 0.43], [8.125, 8.573, 0.822], [6.865, 0.945, 0.646], [5.408, 8.284, 3.595], [3.0, 1.076, 5.609], [9.956, 3.755, 0.422], [9.845, 10.848, 2.489], [1.828, 6.215, 10.178], [0.355, 4.051, 6.724], [4.135, 0.411, 2.64], [7.284, 3.348, 9.564], [3.351, 5.273, 4.9], [9.76, 8.245, 4.444], [5.763, 3.518, 2.861], [10.608, 0.818, 5.532]]}}, "structure_relaxed_by_dft": {"cubic_cell_side_angstrom": 10.905, "positions_angstrom": {"Hf": [[8.507, 4.836, 3.962], [9.455, 6.431, 9.403], [3.201, 3.841, 0.942], [4.901, 5.661, 8.779], [6.061, 3.781, 6.238], [0.387, 9.275, 10.212], [4.957, 8.927, 0.031], [6.846, 0.992, 4.43], [0.588, 3.266, 3.237], [4.427, 8.948, 7.364]], "O": [[5.382, 8.403, 5.613], [10.252, 3.795, 4.871], [5.884, 4.496, 10.405], [8.315, 10.651, 1.114], [4.307, 2.429, 1.856], [8.035, 2.656, 0.405], [9.861, 4.261, 2.347], [0.132, 10.298, 0.974], [7.167, 3.139, 4.44], [9.43, 10.092, 9.319], [10.561, 2.205, 7.063], [5.93, 1.625, 9.901], [6.473, 10.008, 7.679], [6.347, 7.847, 1.713], [9.476, 10.865, 6.928], [6.566, 4.569, 8.064], [9.02, 8.872, 2.673], [1.909, 8.104, 0.215], [9.8, 8.053, 10.79], [2.409, 2.746, 6.563], [6.815, 9.264, 10.36], [8.084, 1.773, 8.54], [1.126, 7.995, 3.455], [3.704, 6.938, 3.81], [6.663, 1.682, 2.516], [10.597, 2.193, 10.283], [1.151, 1.741, 4.444], [9.652, 6.357, 4.155], [4.903, 6.9, 10.516], [7.926, 6.572, 0.019], [1.403, 10.83, 6.255], [8.951, 4.453, 9.641], [2.705, 8.279, 6.448], [0.423, 7.6, 8.939], [1.267, 3.292, 1.213], [2.391, 0.374, 1.753], [3.357, 4.63, 9.903], [8.223, 8.69, 5.755], [10.768, 10.091, 4.194], [6.553, 1.71, 6.315], [5.217, 10.78, 0.987], [3.161, 10.344, 4.266], [6.853, 6.857, 4.152], [1.606, 5.512, 5.869], [4.751, 2.72, 7.857], [4.592, 1.546, 4.332], [1.257, 4.146, 8.471], [7.573, 5.174, 5.876], [0.92, 0.186, 9.417], [4.97, 4.23, 4.542], [2.33, 4.223, 3.484], [4.713, 4.985, 1.872], [0.145, 8.251, 5.995], [10.403, 5.765, 7.472], [5.655, 7.289, 7.829], [8.853, 0.775, 4.225], [5.927, 10.235, 3.602], [4.414, 5.12, 6.724], [4.083, 9.405, 9.267], [2.851, 6.669, 8.483], [4.17, 0.101, 6.978], [2.801, 2.167, 10.36], [4.016, 8.778, 2.032], [2.379, 5.773, 1.167], [7.247, 4.78, 2.306], [8.298, 7.452, 8.037], [10.62, 1.676, 2.111], [0.029, 5.498, 10.633]], "Sn": [[6.952, 7.093, 6.188], [1.21, 6.999, 7.179], [9.988, 1.075, 8.686], [2.488, 7.492, 2.15], [6.243, 5.908, 0.899], [8.372, 9.411, 7.744], [5.782, 0.946, 8.001], [2.861, 3.006, 8.548], [1.672, 9.233, 4.971], [1.204, 1.228, 0.439], [8.111, 8.539, 0.81], [6.865, 0.97, 0.643], [5.462, 8.22, 3.596], [2.982, 1.096, 5.573], [9.939, 3.762, 0.423], [9.799, 10.821, 2.483], [1.837, 6.218, 10.158], [0.301, 4.075, 6.698], [4.141, 0.374, 2.623], [7.276, 3.342, 9.534], [3.334, 5.261, 4.897], [9.72, 8.229, 4.443], [5.737, 3.494, 2.858], [10.572, 0.831, 5.511]]}}, "run_times": ["melt and quench on the learned potential PET-MAD-S 1.6 (with VASP's single points, to correct its pressure), 6 runs (99 to 102 atoms): 2,857 to 7,234 s each on 16 vCPUs (AMD EPYC, Intel Xeon).", "r²SCAN+rVV10 relaxation in VASP, 6 runs (99 to 102 atoms): 563 to 5,331 s each on 16 vCPUs (AMD EPYC, Intel Xeon).", "r²SCAN response to a field in VASP, 4 runs (99 to 102 atoms): 1,183 to 2,423 s each on 16 vCPUs (AMD EPYC, Intel Xeon).", "r²SCAN+rVV10 force constants in VASP, 4 runs (99 to 102 atoms): 700 to 2,508 s each on 16 vCPUs (AMD EPYC, Intel Xeon).", "r²SCAN+rVV10 elastic constants in VASP, 6 runs (99 to 102 atoms): 1,334 to 2,475 s each on 16 vCPUs (AMD EPYC).", "HSE06 levels in VASP, 4 runs (99 to 102 atoms): 247 to 404 s each on 16 vCPUs (AMD EPYC, Intel Xeon).", "r²SCAN optical spectrum in VASP, 4 runs (99 to 102 atoms): 1,859 to 2,560 s each on 16 vCPUs (AMD EPYC, Intel Xeon)."]}